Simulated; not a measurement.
{"formula": "Mg4Ta2O9", "space_group": "P-3c1", "property": "the electronic and static permittivities, Born charges and optical vibrations at Γ", "method": {"name": "the dielectric response, starting from the crystal as relaxed in HSE06+D3", "program": "our DFT code", "run_in": "HSE06+D3", "by_quantity": ["birefringence: HSE06+D3, of the electrons alone, at long wavelengths; in size", "refractive index: HSE06+D3, of the electrons alone, at long wavelengths"], "in_general": "Perturbation theory gives the electronic permittivity and, except in most magnets, the Born charges. Where it can't take the ground state's functional, another stands in. Harmonic vibrations give the ions' part. Against measurements, r²SCAN's electronic permittivity was typically 5% off (HSE06's 2%), at worst 31% high or 66% low, and the top frequency 3%. Across 120 crystals, r²SCAN's static permittivity was typically 4% off below 20, and 21% above. Our DFT code gives the electrons' response and force constants. A repeat uses VASP. Our own scripts take slopes where runs give only forces or Berry phases, impose symmetry and sum rules, find the modes, and apply Gonze and Lee's formulas."}, "caution": "Some of these results are doubtful; see the notes after them.", "structure": {"cell": {"a": 5.111, "c": 13.891}, "sites": [["Mg", "4d", "1/3", "2/3", 0.0161], ["Mg", "4d", "1/3", "2/3", 0.3096], ["Ta", "4c", 0, 0, 0.1424], ["O", "6f", 0.2889, 0, 0.25], ["O", "12g", 0.0281, 0.3479, 0.9154]], "relaxed_in": "HSE06+D3", "starting_structure": "a measured one from the Crystallography Open Database"}, "values": {"electronic_permittivity": 3.48, "static_permittivity": 11.3, "refractive_index": 1.864, "birefringence": 0.021, "lowest_optical_vibration_at_Γ_in_cm⁻¹": 80, "highest_vibration_at_Γ_without_the_longitudinal_shift_in_cm⁻¹": 847, "highest_vibration_at_Γ_with_the_longitudinal_shift_in_cm⁻¹": 847}, "notes_on_the_results": {"notes": ["Our DFT code calculated the response to a field and the vibrations at Γ by perturbation theory in HSE06+D3, for the relaxed crystal. The field's k-mesh was a little too coarse. So the response is corrected by two thirds of the change that r²SCAN shows from that mesh to a converged one, since HSE06's electronic permittivity changed by about that share in our tests. Uncorrected, its mean is 3.46.", "Electronic permittivity ε∞, with the ions held: 3.50 in the plane of a and b and 3.42 along c, with a mean of 3.48. Well below the gap and above the vibrations, the mean gives a refractive index of 1.864, and the birefringence is 0.021, with the lower index for a field along c.", "Born charges in e, as means over directions: Mg1 +2.43, Mg2 +2.08 (principal values +1.62, +2.31 and +2.31), Ta +5.23, O1 −2.14 (principal values −2.64, −2.38 and −1.39), O2 −2.18 (principal values −3.54, −1.64 and −1.35).", "Static permittivity, with the ions free and the cell held: 10.9 in the plane of a and b and 12.2 along c, with a mean of 11.3. Of the 7.85 that the ions add to the mean, 1.56 comes from the vibration at 300 cm⁻¹ (kinetic energy 75% O and 20% Mg), 1.20 from that at 311 cm⁻¹ (60% O and 39% Mg) and 0.82 from that at 400 cm⁻¹ (80% O and 20% Mg). The lowest vibration that adds 0.1 or more is at 246 cm⁻¹ (46% Mg and 45% O), and adds 0.11. The polar vibrations' mean frequency, weighted by what each adds and taken over inverse squares, is 359 cm⁻¹. That leaves out those under 199 cm⁻¹, which together add only 0.08.", "Optical vibrations at Γ, without the longitudinal shift, run from 80 to 847 cm⁻¹, and number 87. The lowest one's kinetic energy is 71% Ta, 16% O and 13% Mg, and the highest one's 97% O. With the field that a long polar wave brings, the polar vibrations reach 836 cm⁻¹ at most, so the highest frequency is still the 847 of one that isn't polar."], "on_the_method": {"caveats": ["Our DFT code calculated the response to a field and the vibrations at Γ by perturbation theory in HSE06+D3, for the relaxed crystal. The field's k-mesh was a little too coarse. So the response is corrected by two thirds of the change that r²SCAN shows from that mesh to a converged one, since HSE06's electronic permittivity changed by about that share in our tests."]}}, "run_times": {"this_calculation": ["Our DFT code, HSE06+D3 DFPT Γ-point phonons with their ground state (30 atoms, 36 k-points): 21 min on 32 vCPUs (AMD EPYC).", "Our DFT code, HSE06 single point (30 atoms, 9 k-points): 25 s on 16 vCPUs (Intel Xeon).", "Our DFT code, HSE06 DFPT permittivity and Born charges with their ground state (30 atoms, 9 k-points): 3.7 min on 16 vCPUs (AMD EPYC).", "Our DFT code, r²SCAN DFPT permittivity and Born charges with their ground state, 2 runs (30 atoms): 21 s (9 k-points) and 78 s (36 k-points, 36-point k-mesh for the field's response in a reduced basis) on 16 vCPUs (AMD EPYC).", "Together these used 13 vCPU-hours."]}}